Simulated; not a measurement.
{"formula": "Cs2NaEuBr6", "space_group": "Fm-3m", "property": "magnetic ground state among collinear orders", "method": {"name": "r²SCAN+rVV10", "program": "dft", "known_error": "On compounds whose moments are Eu's in our tests, it told rightly whether a magnet has a net moment or is an antiferromagnet in 40 of 65, gave a net moment to 25 of the 51 antiferromagnets, and gave moments to all 6 that have no magnetic order. Its competing phases and elements may have used any of our builds. Put on one zero, their energies agreed within 0.13 meV per atom in nine of ten, but about one magnetic run in fifty ended in another state."}, "notes": ["The moments are spins alone, and a site's is that within a sphere whose radius is about 0.4 of its atom's shortest bond.", "r²SCAN puts Eu's filled 4f levels too high, which narrows the gap of a compound of divalent Eu or closes it, and its volume can be 5% too small. It also binds trivalent Eu too weakly, by about 0.6 eV for each Eu atom beyond its usual error, in our test against measurement.", "Beside the open 4f shell of trivalent Ce, Eu or Yb, the gap in r²SCAN+rVV10 usually opens at the 4f levels, and was 4 to 8 times too narrow in our tests on five oxides."], "caution": "Some of these results are doubtful; see the notes after them.", "values": {"magnetic_order": "antiferromagnetic", "kind_of_order_is_decided_in_this_method": false, "net_moment_μB_per_formula_unit": 0.0, "site_moments_μB": {"Eu": [6.23, -6.23], "Br": [0.04, -0.04]}, "list_of_orders_from_another_structure_or_filling": [{"order": "the ground state's order (spins opposed in all of the Eu–Eu pairs at 7.94 Å)", "energy_meV_per_magnetic_atom": -0.5}, {"order": "spins opposed in 1/3 of the Eu–Eu pairs at 7.94 Å", "energy_meV_per_magnetic_atom": -0.4}, {"order": "parallel spins", "energy_meV_per_magnetic_atom": 0}]}, "structure": {"cell": {"a": 11.305}, "sites": [["Cs", "8c", 0.25, 0.25, 0.25], ["Na", "4a", 0, 0, 0], ["Eu", "4b", 0.5, 0.5, 0.5], ["Br", "24e", 0.2505, 0, 0]], "relaxed_in": "r²SCAN+rVV10", "starting_structure": "a calculated one from the Alexandria database"}, "ground_state": {"method": "r²SCAN+rVV10", "program": "dft", "energy_above_hull_meV_per_atom": 0}, "notes_on_the_results": {"notes": ["By their coarse meshes of k-points, the list's energies can be several meV off.", "The runs in the list of orders had another structure, spin state or filling of the orbitals than the ground state, so their energies don't measure the coupling of its spins.", "Its Eu has a moment of about 6 μB, which marks it as trivalent, or nearly so. The real trivalent ion has no moment in its ground state, since its orbital moment, which is left out here, cancels its spin. r²SCAN+rVV10 also puts its one empty majority-spin 4f level at or just above the Fermi level, which closes any real gap or makes it far too narrow.", "The magnetic order is undecided, since the lowest states are too close to rank with confidence. One of them has a net moment of 6.0 μB per formula unit, and the values are for another. Spins are opposed in half of the Eu–Eu pairs at 7.99 Å and in all at 11.30 Å. The spins form alternating (111) layers, 6.5 Å apart. With its spins parallel, the net moment is 6.00 μB per formula unit, which counts the spin outside the spheres too. The spins lie 7.9 Å or more apart and hardly couple, so they would be paramagnetic at all but the lowest temperatures.", "This is the lowest state found from ten collinear starts. The list's distances and energies, per Eu, are from rougher runs with fewer k-points, on one structure close to the final one. With the two compared states relaxed and with the full k-points, this state lies 0.5 meV per Eu below parallel spins.", "Parallel spins gain 155 meV per Eu on leaving the crystal's symmetry, under which the electrons share a degenerate level's orbitals equally. That comes from filling some of those orbitals rather than others, together with the distortion, and mostly from the filling if the atoms hardly move. The comparison of the orders allows for it.", "Spin–orbit coupling, which the search of orders leaves out, splits an f shell's levels by itself, so the real crystal may gain nothing by distorting.", "A distortion to a lower symmetry strains the crystal by up to 1.4%, which is averaged out in the structure that is given."]}}